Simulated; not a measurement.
{"title": "H• breaking the Ge–Ge back bond of (*Ge)(*Si)GeH₂, on Si₀.₅Ge₀.₅(100)-(2×1), with one H on each dimer atom (after 1 H₂), at site 5", "sort": "a radical's attack on a back bond", "process": "chemical etching, by neutral molecules or atoms in a vacuum, with no ions, light or solvent", "equation": "(*Ge)(*Si)GeH₂ + H(g) → (*Si)GeH₃ + *Ge•", "notation": "A star marks an atom that is bound to the rest of the solid, a dot a dangling bond, and (g) one molecule or atom in the gas.", "surface": "Si₀.₅Ge₀.₅(100)-(2×1), with one H on each dimer atom. The surface had already been through (*Ge)(*Si)(*SiH)GeH + H₂(g) → (*Ge)(*Si)GeH₂ + *SiH₂. Each earlier step gave the lowest such product that a search found, whatever its barrier.", "molecules": ["H, hydrogen atom"], "series": [{"series": "A radical breaks one of a surface atom's bonds (the etchant: H; the surface: Si₀.₅Ge₀.₅(100)-(2×1), with one H on each dimer atom; the site: 5; the atom's end groups: H₂; the atom's bonds to the solid: 2; the atom that the radical attacks: the reacting one; the earlier steps: 1 × H₂; the kind of bond: one to the solid)", "what_changes": "the bond", "here": "to *Ge (a back bond)"}, {"series": "A radical breaks one of a surface atom's bonds (the etchant: H; the atom's end groups: H₂; the atom's bonds to the solid: 2; the atom that the radical attacks: the reacting one; the earlier steps: 1 × H₂; the kind of bond: one to the solid)", "what_changes": "the surface and its site, and where an atom has unlike bonds the one that breaks", "here": "Si₀.₅Ge₀.₅(100)-(2×1), with one H on each dimer atom; site 5; (*Ge)(*Si)GeH₂; bond to *Ge (a back bond)"}, {"series": "A radical breaks one of a surface atom's bonds (the etchant: H; the surface: Si₀.₅Ge₀.₅(100)-(2×1), with one H on each dimer atom; the site: 5; the atom's end groups at first: H; the atom that the radical attacks: the reacting one; the kind of bond: one to the solid; the earlier steps' gas: H₂)", "what_changes": "the number of earlier steps on that atom, and where an atom has unlike bonds the one that breaks", "here": "1, (*Ge)(*Si)GeH₂, bond to *Ge (a back bond)"}], "method": {"slab": "The slab was cut from the bulk crystal, with 7 atomic layers and an H-capped back. The lowest 2 layers and their H are held. For this record DFT relaxed all but the 32 held atoms of the slab's 82 (Ge₂₈Si₂₈H₂₆), in a periodic cell of 11.07 by 11.07 Å at 90° (1.22 nm²) that is 25 Å high. The cell's sides and the held atoms' places were set beforehand, with our DFT code, another plane-wave PAW code.", "dft": "Plane-wave PAW DFT in VASP 6.6.1, with a cutoff of 500 eV, a 2×2 mesh of k-points shifted from Γ by 0.5 and 0.5 of a step, Gaussian smearing of 0.01 eV and a dipole correction. Each gas is one molecule in a box, at the same cutoff. The PAW datasets are VASP's Ge_GW, Ge_d, H_GW and Si, whose projectors are applied in real space on slabs. Of an element's two, the one with the d shell as valence is for its atoms in the bonds that the search named, those that leave, those bound to N, O or F before the step, and a gas's. Structures were converged on r²SCAN+rVV10's own forces, to 0.03 eV/Å unless a doubt says otherwise, by our optimiser, in which a learned potential only chooses the next point. Each energy is then a single point from a fresh start, with its total moment held at a whole number. Where a closed shell on a slab had orbitals that polarise easily, or a narrow gap, a start with opposed moments was tried too, and a triplet if that won, if the gap was narrow or, in r²SCAN+rVV10, if one atom had filled and empty levels close together. A molecule with a small gap was tried at other total moments. Other methods began from r²SCAN+rVV10's moments, and on a slab kept an open shell's total. The lowest state is given, and that search can miss a lower one. The values in HSE06-D3(BJ), rev-vdW-DF2 and RPBE are such single points on r²SCAN+rVV10's structures, and not those methods' own minima or saddles. RPBE has no dispersion term, so can put a state that dispersion binds, as it does a large adsorbed molecule, far too high. Short launches in RPBE start each run, seed its spins, and print the charges of r²SCAN+rVV10's orbitals, which they then hold still. Their energies and forces, of which VASP can warn, aren't used. HSE06's exact exchange is on VASP's coarser grid (PRECFOCK = Fast), which by an estimate puts about 1% of such cases off by 0.02 to 0.05 eV, or over 10% of a small value.", "search": "Paths were searched with the potential PET-MAD (PET-MAD-S 1.6, learned from r²SCAN without spin), with D3(BJ) added. From 1 choice of reacting atoms it relaxed 80 poses with the bonds half made, tried to climb from 15 of them to saddles, and drove the bonds from 26 other starts, and found 0 paths. The lowest paths, if any, were then tried in DFT. A lower path, or another reaction altogether, may exist. Any barrier between the gas and the path's start wasn't searched for in DFT. Beside those counts, a second search from 28 new starts, with another learned potential, offered DFT no further path. Paths that begin after some other reaction were refused. That was so for 1 of the first search's tries, so another reaction may come first. The lowest product was also sought by a second search, from new starts. Products with no other broken bond were also sought from every side of the bond. The searches for paths gave DFT none of this step. In a further try DFT led the etchant to the bond along 5 open lines, which PET-MAD had helped to choose. On a line, one of the etchant's atoms was held near points 0.2 Å apart while the rest relaxed roughly, and was then let go. Saddles were sought freely from the humps of any line that ended as asked. Of 5 starts, 2 gave the step's new bonds with no other change, and 3 took the etchant to another atom or bond. The path that is given came from that try.", "clusters": "A value “on a cluster” is the slab's in HSE06-D3(BJ), plus the named method's less HSE06-D3(BJ)'s on H15Ge4Si2, which is cut from each structure around the reacting atoms, with H on its 11 cut bonds. A gas is its own cluster. Those runs are PySCF's, all-electron and scalar-relativistic (X2C), with density fitting and no counterpoise correction. The functionals are in x2c-TZVPPall with added diffuse functions, and the VV10 and rVV10 terms are evaluated on densities that were converged without them. CCSD(T) is on restricted Hartree–Fock orbitals in x2c-TZVPPall, with a frozen core, and without the empty natural orbitals that MP2 and HSE06 hardly fill. MP2 adds those orbitals and the step to x2c-QZVPPall with diffuse functions, without extrapolating. Whatever the cluster leaves out, such as most of a molecule's binding by dispersion, stays the hybrid's. As a test of the cut, the change from r²SCAN+rVV10 to HSE06-D3(BJ) in the reaction energy differs by 0.02 eV between cluster and slab, or 2% of that value. In six steps of deposition, ωB97M-V's values on a cluster lay a mean 0.07 eV (6%) from its values on the whole slab in our DFT code, mostly binding more, and 0.19 eV (25%) for one adsorption.", "zero_point_terms": "They are harmonic, from the vibrations of 10 atoms at and around the reacting bonds, with all the others held. DFT's are from central differences of 0.03 Å, which soften the turning of an X–H, so that a free H₂'s or HF's reads up to about 200i cm⁻¹. "}, "known_errors": ["For five abstractions of H from silanes and germane by H or Br atoms in the gas, whose measured activation energies are 0.03 to 0.22 eV, r²SCAN+rVV10 and HSE06-D3(BJ) gave no barrier, and CCSD(T) on r²SCAN+rVV10's paths was 67% too low, so all missed our mark. The highest step of one atom's removal didn't predict the measured activation energies of eight whole etches of Si and SiO₂, and missed our mark. Three of those, all by halogens or their atoms, had a stage for which no path to a stable product was found, and the other five were off by 0.8 eV on average (about 80%). These checks, and any counts of repeated searches, are from calculations in our DFT code, another code. The quickest 26 of 28 steps that were searched afresh in both codes had the same sort of outcome, though in one a search found only a part of the path. Their r²SCAN+rVV10 barriers and other energies differed by a mean 0.018 eV (under 2%), and by at most 0.05 eV but for two reaction energies (0.13 and 0.28 eV), whose searches probably found different products. The other 2 weren't compared.", "In a random 44 steps with a whole barrier, a harder search from another seed moved that by a mean 0.04 eV (3%), and lowered no highest saddle by over 0.05 eV, but in two it found only a barrier 0.3 or 0.5 eV (5 or 48%) higher. Of eight with a partial or stray path, it lowered one by 1.05 eV (75% of those barriers' mean). Of 11 with no barrier, it gave a saddle in one. ", "Energies are electronic ones, extrapolated to no smearing, with no zero-point, thermal or entropy terms and no spin–orbit coupling. They hold for this slab and coverage, and the slab's size wasn't varied for this case.", "A surface that earlier steps prepared may not be in its lowest form. "], "doubts": ["Semilocal DFT spreads an unpaired electron too widely, which usually lowers a radical's barriers, and can remove them.", "The alloy is one random arrangement, with each layer half Ge and every dimer Si–Ge, whereas Ge gathers at a real face."], "reacting_bonds": {"mechanism_searched": "The radical binds to the reacting Ge atom, and the bond parts. An attack on the bond's other atom is another step.", "site_and_mechanism": "directly", "bonds_to_form": ["Ge54–H83"], "bonds_to_break": ["Ge54–Ge46"]}, "outcome": "No barrier was found along this path. DFT followed it to the reacted state. It starts 0.08 eV below the reactants apart, with the gas's nearest atom 2.6 Å from one of the surface's. The etchant was led in along one line, and was let go 2.0 Å from the atom at which it was aimed. From any point to a later one the energy rose by no more than 0.01 eV. A free etchant may well be drawn to another atom first.", "values": [{"quantity": "barrier from the path's start to its end", "definition": "No saddle was found, in r²SCAN+rVV10. The other methods didn't test that.", "eV": {"r²SCAN+rVV10": 0.0}}, {"quantity": "reaction energy", "definition": "The energy of the path's end less that of the reactants apart. It's negative where the step releases energy. The product is the minimum in which this path ends, and may not be the lowest.", "eV": {"r²SCAN+rVV10": -1.01, "CCSD(T) on a cluster": -0.95, "HSE06-D3(BJ)": -0.94, "rev-vdW-DF2": -1.12, "RPBE": -0.94, "ωB97M-V on a cluster": -1.03}, "agreement": "The slab's 3 methods with dispersion agree on the sign, and span 0.18 eV, or 18% of r²SCAN+rVV10's value. RPBE, without dispersion, has the same sign as r²SCAN+rVV10.", "zero_point_term_to_add_eV": {"r²SCAN+rVV10": 0.19}}], "notes": ["A separate search over sites and conformers found no product of this equation alone that lies more than 0.05 eV below this path's."], "states": {"about": "All of these are r²SCAN+rVV10's, unless a key names another method. An atom's number is its place in the cell, and a bonded neighbour is any atom within about 1.3 times the sum of the covalent radii, which at a saddle can be a mere contact. Energies count from the surface before the step, with any arriving gas far away. Stiff vibrations are the harmonic ones above 1300 cm⁻¹, of the atoms around the reacting bonds alone. An atom's moment is that within its Voronoi cell. A slab's gap and edges are those of the whole thin slab at its k-points, surface states and underside included, so they aren't the material's own. Those points omit Γ, so they can overstate even the slab's gap, and serve only to compare states. The dipole is the whole cell's, and is positive where its positive end is on top. Bader's charges are left out where their basins were doubtful, and on a slab with covalent bonds between like atoms, where their signs can mislead. Hirshfeld's are on another scale, and are usually several times smaller. ", "in_order": [{"state": "the surface before the step", "is": "a minimum", "lengths_Å": {"Ge54–Ge46": 2.43}, "stiff_vibrations_per_cm": [2063, 2107, 2160], "bonded_neighbours_Å": {"Ge46": "Si53 2.39, Ge54 2.43, Ge38 2.44, Ge33 2.45", "Ge54": "H81 1.53, H78 1.54, Si43 2.39, Ge46 2.43"}, "hirshfeld_charges_e": {"Ge46": -0.01, "Ge54": 0.1}, "gap_eV": {"r²SCAN+rVV10": 1.76, "HSE06-D3(BJ)": 2.15}, "band_edges_from_the_vacuum_eV": {"r²SCAN+rVV10": {"highest_filled": -5.07, "lowest_empty": -3.31}, "HSE06-D3(BJ)": {"highest_filled": -5.27, "lowest_empty": -3.12}}, "dipole_e_Å": 0.01}, {"state": "the arriving gas", "is": "an atom of H", "bonded_neighbours_Å": {"H83": "none"}, "hirshfeld_charges_e": {"H83": 0.0}, "moments_muB": {"molecule": 1.0, "H83": 1.0}}, {"state": "the path's start", "is": "no minimum, but the outer end of the line along which the etchant was led", "energy_eV": -0.08, "lengths_Å": {"Ge54–H83": 3.29, "Ge54–Ge46": 2.43}}, {"state": "the path's end", "is": "a minimum", "energy_eV": -1.01, "lengths_Å": {"Ge54–H83": 1.54, "Ge54–Ge46": 3.35}, "stiff_vibrations_per_cm": [2054, 2084, 2135, 2162], "bonded_neighbours_Å": {"Ge46": "Si53 2.37, Ge38 2.41, Ge33 2.44", "Ge54": "H81 1.53, H78 1.53, H83 1.54, Si43 2.40", "H83": "Ge54 1.54"}, "hirshfeld_charges_e": {"Ge46": 0.01, "Ge54": 0.15, "H83": -0.07}, "moments_muB": {"cell": 1.0, "Ge46": 0.52}, "gap_eV": {"r²SCAN+rVV10": 0.69, "HSE06-D3(BJ)": 1.03}, "dipole_e_Å": -0.02}]}, "structures": {"about": "Positions in Å of the reacting groups and the atoms that hold them, with the vacuum along +z. The minima and saddles are r²SCAN+rVV10's. The slab is periodic in its plane, so two bonded atoms may be printed a cell apart.", "the path's start": "Ge33 2.71 5.46 12.59; Ge38 0.03 8.37 12.44; Si43 4.12 9.74 13.85; Ge46 1.31 6.94 13.94; Si53 -0.54 6.05 15.15; Ge54 2.90 8.24 15.25; H78 3.92 7.24 15.83; H81 2.24 8.94 16.44; H83 4.97 8.70 17.77", "the path's end": "Ge33 2.72 5.48 12.60; Ge38 -0.01 8.38 12.41; Si43 4.17 9.73 13.91; Ge46 1.27 6.96 13.89; Si53 -0.54 6.08 15.15; Ge54 3.66 8.33 15.79; H78 3.64 6.83 15.46; H81 2.43 8.68 16.62; H83 4.91 8.53 16.68"}, "run_times": ["search for the lowest product with the learned potential PET-MAD and D3(BJ), 2 runs (82 to 83 atoms): 235 to 311 s each on 16 vCPUs (AMD EPYC).", "relaxations with the learned potential PET-MAD and D3(BJ) (82 atoms): 143 s on 8 vCPUs (AMD EPYC).", "search for the step's paths with the learned potential PET-MAD and D3(BJ), 2 runs (83 atoms): 365 to 2,025 s each on 16 vCPUs (AMD EPYC, Intel Xeon).", "starts for a second search with the learned potential PET-MAD and D3(BJ), 2 runs (83 atoms): 141 to 177 s each on 8 vCPUs (AMD EPYC).", "searches for saddles and their ends with a learned potential, and not DFT, 2 runs (83 atoms): 26 to 126 s each on one shared H100.", "single points of a molecule or a capped cluster in HSE06-D3(BJ), ωB97M-V, r²SCAN+rVV10, in a triple-zeta basis, in PySCF, 2 runs (27 to 28 atoms): 320 to 863 s each on 16 vCPUs (AMD EPYC, Intel Xeon).", "single points of a molecule or a capped cluster in HSE06-D3(BJ), ωB97M-V, r²SCAN+rVV10, in a triple-zeta basis, in PySCF, 3 runs (1 to 21 atoms): 7 to 628 s each on 8 vCPUs (AMD EPYC, Intel Xeon).", "search for open lines to the bond with the learned potential PET-MAD and D3(BJ) (83 atoms): 590 s on 16 vCPUs (AMD EPYC).", "first guesses at the step's saddles with the learned potential PET-MAD and D3(BJ) (83 atoms): 164 s on 16 vCPUs (AMD EPYC).", "relaxations with a learned potential, and not DFT (83 atoms): 14 s on one shared H100.", "checks of the proposed structures with the learned potential PET-MAD and D3(BJ) (83 atoms): 17 s on 8 vCPUs (Intel Xeon).", "search for an intact product with the learned potential PET-MAD and D3(BJ) (83 atoms): 252 s on 16 vCPUs (Intel Xeon).", "CCSD(T) of a molecule or a capped cluster in a triple-zeta basis, with MP2 in a quadruple-zeta one, in PySCF (20 atoms): 1,679 s on 16 vCPUs (AMD EPYC).", "CCSD(T) of a molecule or a capped cluster in a triple-zeta basis, with MP2 in a quadruple-zeta one, in PySCF (1 atoms): 4 s on 8 vCPUs (AMD EPYC).", "CCSD(T) of a molecule or a capped cluster in a triple-zeta basis, with MP2 in a quadruple-zeta one, in PySCF, in which at least one calculation stopped for want of memory (21 atoms): 225 s on 32 vCPUs (AMD EPYC).", "CCSD(T) of a molecule or a capped cluster in a triple-zeta basis, with MP2 in a quadruple-zeta one, in PySCF (21 atoms): 3,756 s on 60 vCPUs (Intel Xeon)."]}